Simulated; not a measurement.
{"formula": "AgCuScF6", "space_group": "C2/c", "property": "infrared spectrum", "method": {"name": "r²SCAN, from the harmonic vibrations at Γ and the Born charges, with those charges from Berry phases, and with the electronic permittivity in HSE06", "program": "dft", "known_error": "In our tests of r²SCAN on 200 measured infrared and Raman lines of 41 crystals, half of the frequencies were within 1.6% and nine in ten within 7%, soft ones worst, but no intensity was compared with a measurement; none of those tests was on a magnet."}, "notes": ["In our tests HSE06's electronic permittivity was 5% below the measured one in MnO, and 7 to 25% below PBEsol+U's in four oxides.", "By symmetry, the optical modes are 11Ag + 13Bg, seen in Raman spectra alone; and 13Au + 14Bu, seen in infrared spectra alone.", "Only a few kinds of bond are examined in naming a mode's motion, so it may also stretch others.", "The magnetic order has less symmetry than the atoms, and the modes are averaged over its domains, so any splitting that it causes is left out.", "The lines are at their harmonic, transverse frequencies. Stability away from Γ wasn't calculated. Intensities are areas, averaged over directions and for a mole of the formula as it's written. A relative one has the largest as 100, and is null where symmetry forbids the line. Brackets give the direction of the field that is absorbed. Only the main shares of the kinetic energy are given.", "The remaining notes are on the crystal's structure and ground state.", "r²SCAN can choose the wrong magnetic order, or give one to a crystal that really has none."], "caution": "The crystal's structure or ground state is in some doubt; see the notes after the results.", "structure": {"cell": {"a": 5.603, "b": 9.138, "c": 10.1, "beta": 91.35}, "sites": [["Ag", "4a", 0, 0, 0], ["Cu", "4e", 0, 0.3321, 0.25], ["Sc", "4e", 0, 0.6704, 0.25], ["F", "8f", 0.1294, 0.491, 0.3542], ["F", "8f", 0.1575, 0.1879, 0.8695], ["F", "8f", 0.1822, 0.1855, 0.3462]], "relaxed_in": "r²SCAN", "starting_structure": "a calculated one from the Alexandria database"}, "values": {"infrared_active_lines": 27, "strongest_line_cm-1": 402, "its_intensity_km_per_mol": 540, "total_intensity_km_per_mol": 2499, "highest_polar_longitudinal_frequency_cm-1": 599, "lines": [{"frequency_cm-1": 48, "symmetry": "Bg", "relative_intensity": null, "raman_active": true, "kinetic_energy": "F 50%, Cu 31%, Sc 19%"}, {"frequency_cm-1": 53, "symmetry": "Ag", "relative_intensity": null, "raman_active": true, "kinetic_energy": "F 52%, Cu 29%, Sc 18%"}, {"frequency_cm-1": 63, "symmetry": "Bu (⊥ b)", "relative_intensity": 5, "raman_active": false, "kinetic_energy": "F 64%, Ag 33%"}, {"frequency_cm-1": 67, "symmetry": "Au (∥ b)", "relative_intensity": 0, "raman_active": false, "kinetic_energy": "Ag 95%"}, {"frequency_cm-1": 67, "symmetry": "Bg", "relative_intensity": null, "raman_active": true, "kinetic_energy": "F 50%, Cu 42%"}, {"frequency_cm-1": 70, "symmetry": "Bu (⊥ b)", "relative_intensity": 1, "raman_active": false, "kinetic_energy": "Ag 82%"}, {"frequency_cm-1": 85, "symmetry": "Bu (⊥ b)", "relative_intensity": 4, "raman_active": false, "kinetic_energy": "F 41%, Ag 40%, Cu 15%"}, {"frequency_cm-1": 86, "symmetry": "Au (∥ b)", "relative_intensity": 2, "raman_active": false, "kinetic_energy": "Ag 89%"}, {"frequency_cm-1": 92, "symmetry": "Bu (⊥ b)", "relative_intensity": 0, "raman_active": false, "kinetic_energy": "Ag 49%, Cu 21%, F 19%"}, {"frequency_cm-1": 104, "symmetry": "Bg", "relative_intensity": null, "raman_active": true, "kinetic_energy": "F 64%, Sc 22%"}, {"frequency_cm-1": 106, "symmetry": "Au (∥ b)", "relative_intensity": 4, "raman_active": false, "kinetic_energy": "Ag 67%, F 25%"}, {"frequency_cm-1": 108, "symmetry": "Au (∥ b)", "relative_intensity": 0, "raman_active": false, "kinetic_energy": "F 96%"}, {"frequency_cm-1": 123, "symmetry": "Ag", "relative_intensity": null, "raman_active": true, "kinetic_energy": "F 99%"}, {"frequency_cm-1": 131, "symmetry": "Bg", "relative_intensity": null, "raman_active": true, "kinetic_energy": "F 58%, Cu 22%, Sc 20%"}, {"frequency_cm-1": 142, "symmetry": "Bu (⊥ b)", "relative_intensity": 6, "raman_active": false, "kinetic_energy": "F 43%, Cu 35%, Sc 16%"}, {"frequency_cm-1": 162, "symmetry": "Au (∥ b)", "relative_intensity": 5, "raman_active": false, "kinetic_energy": "F 93%"}, {"frequency_cm-1": 168, "symmetry": "Bu (⊥ b)", "relative_intensity": 30, "raman_active": false, "kinetic_energy": "F 68%, Cu 22%"}, {"frequency_cm-1": 172, "symmetry": "Ag", "relative_intensity": null, "raman_active": true, "kinetic_energy": "F 93%", "motion": "stretches Cu–F"}, {"frequency_cm-1": 176, "symmetry": "Bg", "relative_intensity": null, "raman_active": true, "kinetic_energy": "F 70%, Cu 27%"}, {"frequency_cm-1": 180, "symmetry": "Bu (⊥ b)", "relative_intensity": 3, "raman_active": false, "kinetic_energy": "F 61%, Ag 19%"}, {"frequency_cm-1": 181, "symmetry": "Bg", "relative_intensity": null, "raman_active": true, "kinetic_energy": "F 81%"}, {"frequency_cm-1": 188, "symmetry": "Ag", "relative_intensity": null, "raman_active": true, "kinetic_energy": "F 100%"}, {"frequency_cm-1": 191, "symmetry": "Bu (⊥ b)", "relative_intensity": 7, "raman_active": false, "kinetic_energy": "F 73%"}, {"frequency_cm-1": 196, "symmetry": "Au (∥ b)", "relative_intensity": 0, "raman_active": false, "kinetic_energy": "F 83%"}, {"frequency_cm-1": 200, "symmetry": "Bg", "relative_intensity": null, "raman_active": true, "kinetic_energy": "F 75%, Cu 15%"}, {"frequency_cm-1": 229, "symmetry": "Ag", "relative_intensity": null, "raman_active": true, "kinetic_energy": "F 90%"}, {"frequency_cm-1": 231, "symmetry": "Au (∥ b)", "relative_intensity": 7, "raman_active": false, "kinetic_energy": "F 88%"}, {"frequency_cm-1": 255, "symmetry": "Ag", "relative_intensity": null, "raman_active": true, "kinetic_energy": "F 40%, Cu 30%, Sc 30%"}, {"frequency_cm-1": 257, "symmetry": "Bg", "relative_intensity": null, "raman_active": true, "kinetic_energy": "F 90%", "motion": "stretches Cu–F"}, {"frequency_cm-1": 265, "symmetry": "Au (∥ b)", "relative_intensity": 0, "raman_active": false, "kinetic_energy": "F 43%, Sc 27%, Cu 26%"}, {"frequency_cm-1": 266, "symmetry": "Bu (⊥ b)", "relative_intensity": 0, "raman_active": false, "kinetic_energy": "F 95%", "motion": "stretches Cu–F"}, {"frequency_cm-1": 271, "symmetry": "Bg", "relative_intensity": null, "raman_active": true, "kinetic_energy": "F 78%, Sc 16%"}, {"frequency_cm-1": 280, "symmetry": "Bu (⊥ b)", "relative_intensity": 20, "raman_active": false, "kinetic_energy": "F 65%, Sc 24%"}, {"frequency_cm-1": 344, "symmetry": "Bg", "relative_intensity": null, "raman_active": true, "kinetic_energy": "F 95%", "motion": "stretches Sc–F"}, {"frequency_cm-1": 348, "symmetry": "Ag", "relative_intensity": null, "raman_active": true, "kinetic_energy": "F 100%", "motion": "stretches Sc–F"}, {"frequency_cm-1": 351, "symmetry": "Bu (⊥ b)", "relative_intensity": 8, "raman_active": false, "kinetic_energy": "F 93%", "motion": "stretches Sc–F"}, {"frequency_cm-1": 356, "symmetry": "Au (∥ b)", "relative_intensity": 0, "raman_active": false, "kinetic_energy": "F 100%", "motion": "stretches Sc–F"}, {"frequency_cm-1": 397, "symmetry": "Bu (⊥ b)", "relative_intensity": 75, "raman_active": false, "kinetic_energy": "F 69%, Sc 25%", "motion": "stretches Sc–F"}, {"frequency_cm-1": 397, "symmetry": "Bg", "relative_intensity": null, "raman_active": true, "kinetic_energy": "F 69%, Sc 21%", "motion": "stretches Sc–F and Cu–F"}, {"frequency_cm-1": 402, "symmetry": "Au (∥ b)", "relative_intensity": 100, "raman_active": false, "kinetic_energy": "F 73%, Cu 16%", "motion": "stretches Cu–F"}, {"frequency_cm-1": 404, "symmetry": "Ag", "relative_intensity": null, "raman_active": true, "kinetic_energy": "F 74%, Cu 15%", "motion": "stretches Cu–F"}, {"frequency_cm-1": 431, "symmetry": "Ag", "relative_intensity": null, "raman_active": true, "kinetic_energy": "F 91%", "motion": "stretches Cu–F"}, {"frequency_cm-1": 432, "symmetry": "Au (∥ b)", "relative_intensity": 39, "raman_active": false, "kinetic_energy": "F 91%", "motion": "stretches Cu–F"}, {"frequency_cm-1": 433, "symmetry": "Bu (⊥ b)", "relative_intensity": 38, "raman_active": false, "kinetic_energy": "F 61%, Cu 25%", "motion": "stretches Cu–F"}, {"frequency_cm-1": 442, "symmetry": "Bg", "relative_intensity": null, "raman_active": true, "kinetic_energy": "F 61%, Sc 22%, Cu 17%", "motion": "stretches Sc–F and Cu–F"}, {"frequency_cm-1": 453, "symmetry": "Ag", "relative_intensity": null, "raman_active": true, "kinetic_energy": "F 75%", "motion": "stretches Cu–F and Sc–F"}, {"frequency_cm-1": 457, "symmetry": "Au (∥ b)", "relative_intensity": 0, "raman_active": false, "kinetic_energy": "F 79%", "motion": "stretches Cu–F and Sc–F"}, {"frequency_cm-1": 485, "symmetry": "Bu (⊥ b)", "relative_intensity": 75, "raman_active": false, "kinetic_energy": "F 64%, Sc 35%", "motion": "stretches Sc–F"}, {"frequency_cm-1": 510, "symmetry": "Ag", "relative_intensity": null, "raman_active": true, "kinetic_energy": "F 86%", "motion": "stretches Sc–F"}, {"frequency_cm-1": 514, "symmetry": "Au (∥ b)", "relative_intensity": 33, "raman_active": false, "kinetic_energy": "F 85%", "motion": "stretches Sc–F"}, {"frequency_cm-1": 543, "symmetry": "Bg", "relative_intensity": null, "raman_active": true, "kinetic_energy": "F 58%, Sc 36%", "motion": "stretches Sc–F"}]}, "ground_state": {"method": "r²SCAN", "program": "dft", "energy_above_hull_meV_per_atom": 60, "magnetic_order": "antiferromagnetic", "kind_of_order_is_decided_in_this_method": false}, "notes_on_the_results": {"notes": ["The Born charges, as means over directions and each element's atoms, are 1.35 for Ag, 2.02 for Cu, 3.56 for Sc and −1.16 for F. A line's dipole needn't follow from the mean Born charges, since their principal values run from 1.52 to 2.41 for Cu and from −1.78 to −0.55 for F.", "The remaining notes are on the crystal's structure and ground state.", "The crystal's relaxation began in space group P-31c with 18 atoms in the primitive cell, and didn't keep that symmetry.", "The magnetic order is undecided, since the lowest states are too close to rank with confidence.", "The gap depends on the order: in r²SCAN and on the same k-points, another state, with a net moment of 1.0 μB per formula unit, has a gap that is 0.08 eV narrower.", "Against the structure on which the magnetic orders were first compared, the lowest one's relaxation strains the crystal by up to 4.1% and shifts atoms by up to 0.18 Å.", "Without a U, the gap in r²SCAN of a compound with moments on an open d shell can be several times too narrow."]}, "run_times": {"this_property": ["r²SCAN finite-difference Γ-point phonons with their ground state (18 atoms, 108 k-points, spin-polarised): 71 min on 16 vCPUs (Intel Xeon).", "r²SCAN single point with Berry-phase polarisation, 55 runs (18 atoms, 196 k-points, spin-polarised): 29 s to 2.7 min each on 16 vCPUs, summing to 67 min.", "HSE06 single point (18 atoms, 32 k-points, spin-polarised): 1.9 min on 16 vCPUs (Intel Xeon).", "HSE06 DFPT permittivity and Born charges with their ground state (18 atoms, 32 k-points, further k-points of its own for the field's response, spin-polarised): 11 min on 32 vCPUs (Intel Xeon).", "Together these used 43 vCPU-hours."]}}